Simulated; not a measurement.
{"formula": "HfTiB4", "space_group": "Immm", "property": "plasma frequency and Fermi velocity", "method": {"name": "r²SCAN", "program": "The DFT code and BoltzTraP2 26.3.1", "known_error": "In our tests on 28 metals, its plasma frequencies missed the measured ones by 13% in the median and were mostly too high, most of all in the magnets Fe and FeSn, at 1.7 and 2.6 times the measured."}, "notes": ["BoltzTraP2 interpolated the bands from 1408 irreducible k-points. The sums over the Fermi surface are at 300 K, without spin–orbit coupling. The plasma frequency is Drude's, unscreened. All electrons are taken to have one mean free path λ, which isn't calculated. Correlations that make electrons heavier are left out."], "caution": "The crystal's structure or ground state is in some doubt; see the notes after the results.", "structure": {"cell": {"a": 3.086, "b": 5.339, "c": 6.74}, "sites": [["Hf", "2a", 0, 0, 0], ["Ti", "2c", 0.5, 0.5, 0], ["B", "8l", 0, 0.3335, 0.2482]], "relaxed_in": "r²SCAN", "starting_structure": "a calculated one from the Alexandria database"}, "values": {"plasma_frequency_eV": 4.17, "rms_fermi_velocity_1e5_m_per_s": 7.62, "resistivity_times_mean_free_path_1e-16_ohm_m2": 22.4, "lowest_plasma_frequency_eV": 4.06, "highest_plasma_frequency_eV": 4.27, "resistivity_times_mean_free_path_along_best_axis_1e-16_ohm_m2": 21.4, "resistivity_times_mean_free_path_along_worst_axis_1e-16_ohm_m2": 24.7}, "ground_state": {"method": "r²SCAN", "program": "dft", "energy_above_hull_meV_per_atom": 28, "magnetic_order": "none"}, "notes_on_the_results": {"notes": ["The plasma frequency is 4.27 eV along b, 4.17 along a and 4.06 along c, with a root mean square of 4.17. On their own k-mesh, these sums have 0.11 states per eV and atom at the Fermi level.", "The resistivity times λ is 21.4 × 10⁻¹⁶ Ω m² along b, 21.4 along a and 24.7 along c, with a harmonic mean of 22.4.", "The remaining notes are on the crystal's structure and ground state.", "Another structure of this formula, one from the Materials Project in space group P6/mmm, lies 15 meV per atom below the crystal."]}, "run_times": {"this_property": ["r²SCAN single point with band energies, 3 runs (6 atoms, 864 k-points): from 8 s (bands at 200 k-points) to 12 s (bands at 320 k-points) on 4 vCPUs (AMD EPYC), summing to 29 s.", "r²SCAN single point with band energies, 2 runs (6 atoms, 864 k-points): 5 s (bands at 578 k-points) and 8 s (bands at 1,408 k-points) on 16 vCPUs (AMD EPYC).", "BoltzTraP2, band interpolation and Boltzmann transport, 3 runs (6 atoms): from 6 s (2 bands, 200 irreducible k-points) to 20 s (3 bands, 1,408 irreducible k-points) on 4 vCPUs (AMD EPYC), summing to 35 s.", "Together these used 7.7 vCPU-minutes."]}}